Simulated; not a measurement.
{"formula": "CsAgUS3", "space_group": "Cmcm", "property": "a calculation that gave no result", "of": {"calculation": "harmonic phonons", "settings": {"functional": "r2SCAN", "listed": true}}, "method": {"name": "harmonic phonons, for the crystal as relaxed in r²SCAN+rVV10", "program": "dft"}, "notes": ["The remaining notes are on the crystal's structure and ground state.", "A partly filled 5f shell has several states in r²SCAN, and a calculation can end in one that is up to 0.1 eV per atom above the lowest, with another gap and another ranking of the magnetic orders.", "The ground state's moments on uranium are the spins alone, without the orbital moments that spin–orbit coupling brings. The real moments on uranium, and their order, may be quite different, or they may vanish.", "r²SCAN puts the filled 5f levels of uranium too high and the empty ones too low, so the real gap may be much wider than r²SCAN's.", "The ground state's two gaps alone don't show whether spin–orbit coupling has inverted the bands.", "With spin–orbit coupling a gap in r²SCAN+rVV10 is usually too narrow, unless the bands are inverted, so it needn't be nearer the real one than the gap without.", "r²SCAN+rVV10 can choose the wrong magnetic order, or give one to a crystal that really has none."], "caution": "The crystal's structure or ground state is in some doubt; see the notes after the results.", "structure": {"cell": {"a": 4.098, "b": 15.137, "c": 10.534}, "sites": [["Cs", "4c", 0, 0.2593, 0.25], ["Ag", "4c", 0, 0.5461, 0.25], ["U", "4a", 0, 0, 0], ["S", "4c", 0, 0.9464, 0.25], ["S", "8f", 0, 0.3816, 0.5393]], "relaxed_in": "r²SCAN+rVV10", "starting_structure": "a measured one from the Crystallography Open Database"}, "ground_state": {"method": "r²SCAN+rVV10", "program": "dft", "energy_above_hull_meV_per_atom": 0, "magnetic_order": "ferromagnetic", "kind_of_order_is_decided_in_this_method": false}, "notes_on_the_results": {"notes": ["It was stopped before it finished.", "The remaining notes are on the crystal's structure and ground state.", "The magnetic order is undecided, since the lowest states are too close to rank with confidence."]}, "run_times": {"this_calculation": ["r²SCAN+rVV10 single point, 15 runs (12 atoms, 192 k-points, spin-polarised): 9.0 to 28 min each on 16 vCPUs (AMD EPYC), summing to 6.0 h.", "r²SCAN+rVV10 single point, 14 runs (24 atoms, 96 k-points, spin-polarised): 28 to 48 min each on 32 vCPUs (AMD EPYC), summing to 7.4 h.", "r²SCAN+rVV10 single point, with its SCF unconverged, 66 runs (24 atoms, 96 k-points, spin-polarised): 26 to 67 min each on 16 vCPUs (AMD EPYC), summing to 46 h.", "PBEsol+U single point, 6 runs (12 atoms, spin-polarised): from 16 s (20 k-points, light settings) to 53 s (48 k-points) on 4 vCPUs (AMD EPYC), summing to 3.6 min.", "PBEsol+U search for the lowest filling of the orbitals, 3 runs (12 atoms, 10 k-points, spin-polarised, light settings): 16 s to 4.5 min each on 4 vCPUs (AMD EPYC), summing to 7.8 min.", "PBEsol+U relaxation, 4 runs (12 atoms, spin-polarised): from 66 s (45 k-points, 5 steps) to 1.7 min (48 k-points, 7 steps) on 16 vCPUs (AMD EPYC), summing to 5.4 min.", "PBEsol+U single point with band energies, 3 runs (12 atoms, 120 k-points, spin-polarised): from 25 s (bands at 25 k-points) to 35 s (bands at 15 k-points) on 16 vCPUs (AMD EPYC), summing to 91 s.", "PBEsol+U DFPT permittivity and Born charges with their ground state (12 atoms, 60 k-points, 320-point k-mesh for the field's response in a reduced basis, spin-polarised): 4.3 min on 32 vCPUs (AMD EPYC).", "Together these used 1076 vCPU-hours."]}}